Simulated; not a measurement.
{"formula": "YNiAl", "space_group": "P-62m", "property": "a structure, formation energy and energy above competing phases from up to four learned potentials", "method": {"name": "a look by learned potentials, starting from the crystal as relaxed in r²SCAN", "program": "UPET 0.3.1; MACE 0.3.16; ASE 3.30", "run_in": "the learned potential PET-OMATPES", "as_run": ["Learned potentials relaxed the crystal again, with its symmetry kept, so the structure and all values here come from their relaxations and not from DFT's. They give no moments and no gap. This is PET-OMATPES's structure."], "in_general": "Up to four learned potentials, and not DFT, relax the crystal, its elements and its likeliest competing phases: PET-MAD 1.6 and PET-OMATPES, which learned r²SCAN, and PET-OMat and MACE-MPA-0, which learned PBE. The first that suits it gives the values. None has dispersion or tells magnetic orders apart. For nine in ten dense, nonmagnetic crystals, volume was within 1% of r²SCAN's, and energy above competing phases within 25 meV per atom. ASE relaxes each structure, and our own scripts compare their energies. A gas is taken as a solid, with a fixed correction to r²SCAN's gas in the potentials that learned that functional."}, "notes": ["potential | learned from | space group | volume (Å³ per atom) | formation energy (eV per atom) | height above the lowest mixture (meV per atom) | height above the formula's lowest other listed structure (meV per atom)", "Fixed settings of the potentials' relaxations of a crystal and its competing phases, unless a run says otherwise: BFGS moves the atoms and the cell together, in steps of up to 0.15 Å, until the forces are under 0.003 eV/Å or ten energies in a row lie within 0.04 meV per atom. It stops after 300 steps, or fewer in a cell of over 20 atoms, and has then settled only if its energy moved by under 2 meV per atom in the last fifth of those steps."], "structure": {"cell": {"a": 7.017, "c": 3.811}, "sites": [["Y", "3f", 0.418, 0, 0], ["Ni", "1a", 0, 0, 0], ["Ni", "2d", "1/3", "2/3", 0.5], ["Al", "3g", 0.766, 0, 0.5]], "relaxed_in": "r²SCAN", "starting_structure": "a calculated one from the Materials Project"}, "values": {"volume_in_a_learned_potential_at_its_own_relaxed_structure_in_Å³_per_atom": 18.03, "formation_energy_in_a_learned_potential_at_its_own_relaxed_structures_in_eV_per_atom": -0.595, "energy_above_competing_phases_in_a_learned_potential_at_its_own_relaxed_structures_in_meV_per_atom": 16}, "notes_on_the_results": {"notes": ["Learned potentials relaxed the crystal again, with its symmetry kept, so the structure and all values here come from their relaxations and not from DFT's. They give no moments and no gap. This is PET-OMATPES's structure.", "Relaxed YNiAl: space group P-62m, 9 atoms in the primitive cell, 18.03 Å³ per atom, 5.36 g/cm³", "{\"group\": \"P-62m\", \"cell\": {\"a\": 6.95, \"c\": 3.879}, \"sites\": [[\"Y\", \"3f\", 0.4173, 0, 0], [\"Ni\", \"1a\", 0, 0, 0], [\"Ni\", \"2d\", \"1/3\", \"2/3\", 0.5], [\"Al\", \"3g\", 0.7678, 0, 0.5]]}", "Neighbours: Y has 5 Ni (4 at 2.85 and 1 at 2.90 Å), 6 Al (2 at 3.11 and 4 at 3.18 Å) and 4 Y at 3.61 Å. Ni1 has 6 Al at 2.52 Å and 3 Y at 2.90 Å. Ni2 has 3 Al at 2.74 Å and 6 Y at 2.85 Å. Al has 4 Ni (2 at 2.52 and 2 at 2.74 Å), 2 Al at 2.80 Å and 6 Y (2 at 3.11 and 4 at 3.18 Å). The shortest Ni–Ni distance is 3.88 Å.", "PET-OMATPES | r²SCAN | P-62m | 18.03 | −0.595 | 0 | 16", "PET-OMat | PBE | P-62m | 18.15 | −0.614 | −16 | 1", "MACE-MPA-0 | PBE | P-62m | 18.35 | −0.605 | −13 | 1", "Each potential's energies are on its own scale. It relaxed the elements too, and the listed phases that were likeliest to compete: 9 compounds of other formulas and 2 other structures of this formula. In PET-OMATPES the energy above these competing phases is 16 meV per atom, which is the height above the lowest other listed structure.", "PET-MAD is left out, since it learned from calculations without spin. Given the above, the following numbers count as no result, and can be far off. PET-MAD gave a volume of 18.26 Å³ per atom, a formation energy of −0.646 eV per atom, a height of −6 meV per atom above the lowest mixture and a height of −5 meV per atom above the formula's lowest other listed structure.", "In each potential, the lowest mixture is 56% Y₂Ni₂Al (from the Materials Project, space group Immm) and 44% YNiAl₂ (from the Materials Project, space group Cmcm), by atoms. In each potential, the formula's lowest other listed structure is YNiAl (structure by analogy, space group Pnma).", "Relaxing the crystal took 14 steps in PET-OMATPES (from PET-OMat's result), 14 steps in PET-OMat and 13 steps in MACE-MPA-0."]}, "run_times": {"this_calculation": ["The learned potentials MACE-MPA-0, PET-MAD, PET-OMat and PET-OMATPES, relaxation in each, 17 runs: from 16 s (1 atom) to 45 s (24 atoms) on 4 vCPUs, summing to 9.7 min."]}}